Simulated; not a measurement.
{"material": "amorphous C₇₀H₃₀ at 1.951 g/cm³", "nominal_atomic_percent": {"C": 70.0, "H": 30.0}, "how_its_cells_were_made": "Learned potentials (NEPs) cooled 6 melts of about 127 atoms (starting temperature 4000 K) at 35 K/ps, at the stated density. Of several coolings of each, the amorphous one of lowest energy was annealed by the learned potential PET-MAD. The amorphous ones were 3 from NEP89. VASP, in r²SCAN+rVV10 without spin, then relaxed each glass's atoms at 0 K. Springs hindered gas molecules from forming while it was hot. The density is an input. So fast a quench leaves far more dangling bonds than a real film has, and the composition may really crystallise or unmix.", "cell": "Number 2 of 3. One cell's values scatter about the glass's.", "atoms_in_the_cell": {"C": 89, "H": 38}, "structure": {"method": "A learned potential's quench, last relaxed in r²SCAN+rVV10 by our DFT code.", "cubic_cell_side_angstrom": 9.804, "positions_angstrom": {"C": [[2.6, 5.02, 6.61], [0.72, 2.09, 5.97], [7.48, 0.47, 5.8], [8.4, 0.09, 6.87], [4.61, 6.95, 9.38], [1.97, 6.98, 1.33], [2.86, 4.2, 3.77], [7.01, 7.34, 0.43], [4.71, 7.87, 5.18], [3.59, 7.18, 5.93], [4.75, 5.73, 3.73], [1.81, 3.89, 0.49], [2.9, 8.01, 1.27], [4.0, 9.04, 4.56], [5.16, 8.79, 1.08], [7.26, 0.29, 3.08], [0.53, 4.38, 0.38], [1.94, 3.04, 8.13], [8.7, 3.51, 6.11], [3.1, 3.68, 2.53], [9.09, 9.23, 4.33], [0.76, 7.03, 2.05], [5.73, 2.85, 9.65], [4.06, 6.02, 8.43], [9.37, 3.68, 2.49], [6.25, 1.35, 6.18], [9.1, 1.09, 0.68], [2.61, 4.0, 9.01], [8.57, 3.81, 3.63], [2.71, 2.2, 7.28], [6.36, 5.89, 8.06], [3.93, 0.48, 5.15], [2.68, 5.43, 8.13], [3.64, 5.27, 4.37], [8.8, 6.11, 3.55], [3.23, 5.91, 5.61], [4.73, 0.87, 6.36], [8.51, 5.14, 8.84], [0.57, 8.64, 7.76], [2.03, 3.0, 1.67], [1.5, 6.4, 8.25], [5.14, 2.88, 1.24], [0.16, 2.21, 4.7], [5.72, 2.14, 2.24], [1.96, 1.39, 1.22], [2.04, 1.72, 6.1], [6.67, 4.81, 2.63], [2.4, 0.59, 2.41], [4.12, 1.95, 7.34], [1.7, 7.7, 7.56], [0.55, 3.38, 8.01], [9.63, 4.75, 1.63], [2.79, 9.07, 2.35], [0.42, 1.53, 1.29], [6.96, 1.45, 2.18], [6.11, 7.03, 9.05], [7.07, 2.17, 9.7], [4.16, 7.87, 0.55], [7.53, 5.21, 7.73], [9.62, 6.02, 2.26], [7.05, 5.0, 5.18], [8.0, 4.79, 6.35], [2.67, 0.9, 0.0], [7.41, 1.7, 8.43], [9.54, 9.05, 6.66], [9.76, 2.94, 6.83], [5.09, 5.52, 7.63], [0.89, 1.94, 3.59], [2.67, 1.14, 4.96], [7.2, 8.94, 2.37], [9.72, 4.27, 8.93], [6.38, 1.93, 7.54], [0.05, 8.72, 5.34], [8.34, 0.68, 8.18], [7.7, 5.02, 3.75], [5.33, 4.92, 2.69], [7.87, 0.14, 4.47], [4.38, 4.09, 1.79], [9.17, 0.3, 9.24], [2.72, 8.01, 6.75], [3.21, 8.49, 3.55], [8.87, 3.1, 4.77], [0.58, 2.61, 2.31], [2.04, 1.16, 3.7], [6.48, 8.51, 1.18], [5.2, 2.32, 8.18], [0.3, 9.1, 9.03], [7.73, 1.63, 1.01], [5.37, 7.05, 4.05]], "H": [[2.94, 9.66, 0.07], [4.79, 9.61, 1.69], [5.9, 3.92, 9.39], [1.56, 4.79, 6.36], [1.15, 6.6, 9.25], [4.94, 4.76, 6.88], [8.43, 7.11, 3.72], [5.27, 7.62, 3.13], [6.21, 7.92, 8.39], [9.52, 5.96, 4.36], [3.65, 3.73, 9.16], [6.5, 5.9, 5.41], [4.07, 4.74, 0.97], [4.81, 9.78, 7.01], [7.1, 6.49, 1.11], [2.06, 0.99, 8.93], [7.95, 4.95, 9.76], [3.17, 7.41, 3.53], [6.32, 4.19, 5.17], [0.94, 8.15, 5.1], [8.02, 7.58, 0.09], [5.26, 2.21, 3.23], [6.44, 7.01, 4.19], [6.2, 2.15, 5.43], [2.24, 6.06, 0.85], [9.43, 9.11, 3.32], [5.47, 8.19, 5.91], [0.62, 7.92, 2.65], [7.62, 8.06, 2.83], [0.9, 8.75, 0.06], [8.8, 5.56, 6.22], [8.9, 6.15, 9.0], [3.59, 1.45, 9.68], [7.08, 4.22, 1.82], [2.74, 9.06, 6.47], [0.65, 5.94, 7.76], [3.12, 4.08, 6.45], [1.94, 3.93, 4.28]]}}, "density": {"method": "It's an input.", "g_per_cm3": 1.95}, "pressure": {"method": "The static pressure at that density, in r²SCAN+rVV10 by our DFT code.", "known_error": "It was within 1.5 GPa of VASP's in 19 films. It depends on the quench, and isn't a prediction of a deposited film's stress.", "gpa": 2.8}, "thermal_conductivity": {"method": "Calculated by the harmonic theory of Allen and Feldman, in r²SCAN+rVV10 without spin, by our plane-wave PAW DFT code. That relaxed the cell's atoms again at its volume, to 0.003 eV/Å, and found its force constants by perturbation theory, at 500 eV and the k-point (¼, ¼, ¼). They were interpolated to 4×4×4 wavevectors. The long-ranged forces of the Born charges are left out in this cell, where the filled and empty levels at that k-point, which may be a defect's, lie within 0.5 eV, and the levels there are smeared by 0.05 eV. A mode's diffusivity sums its couplings to the others by the heat flux, and we gave that sum's delta function a Gaussian's standard deviation of 2.6 meV, which is four spacings of the lower half of the modes. The modes have Bose–Einstein statistics, and the structure is frozen at every temperature. Anharmonicity, the long free paths of sound waves, any electrons' heat and a film's interfaces are left out.", "known_error": "It failed its check, and can read far too low. For 17 films of silicon nitride, silicon and carbon at room temperature, it gave a median 0.7 of the measured value, and 0.4 to 1.0 for eight in ten. It told them apart no better than one constant does. Hydrogenated silicon came out at a third of the measured value, and a bulk diamond-like carbon at under a tenth. Three carbon films read 0.8 to 1.5 at room temperature, and 0.4 to 0.9 at 100 K.", "cautions": ["Some of these results are doubtful; see the notes after them."], "at_300_k_w_per_m_k": 1.31, "along_x_y_and_z_at_300_k_w_per_m_k": [1.3, 0.99, 1.64], "by_temperature_w_per_m_k": {"100 K": 0.407, "150 K": 0.679, "200 K": 0.924, "250 K": 1.13, "300 K": 1.31, "400 K": 1.57, "500 K": 1.75, "600 K": 1.87}, "notes_on_the_results": {"cautions": ["In this cell, halving or doubling the Gaussian changes the value at 100 K by 13%."]}}, "notes_on_the_results": {"remarks": ["3 of the 6 melts ended with crystallites or stacked layers, and are left out."]}, "run_times": ["r²SCAN+rVV10 relaxation, perturbation theory and Allen–Feldman sums in our DFT code (127 atoms): 503 s on 16 vCPUs (AMD EPYC)."]}